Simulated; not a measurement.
{"material": "A free film of rutile (P4₂/mnm) TiO2 with (110) faces, 6 layers of cations thick, at its crystal's own lattice, bare", "series": ["A free film of rutile (P4₂/mnm) TiO2 with (110) faces, at its crystal's own lattice, bare. What changes is the thickness.", "A free film of a compound in the phase rutile (P4₂/mnm) with (110) faces, 6 layers of cations thick, at its crystal's own lattice, bare. What changes is the compound.", "A free film of rutile (P4₂/mnm) TiO2 with (110) faces, 6 layers of cations thick, at its crystal's own lattice, bare. What changes is the cell, in which a larger one allows more reconstructions."], "method": "Plane-wave PAW DFT in VASP 6.6.1, with static nuclei and a 600 eV cutoff, on a neutral periodic film of Ti12O24 with 14 Å of vacuum and a dipole correction. It was cut from the crystal's r²SCAN+rVV10 structure (indexed on a cell of 4.584, 4.584 and 2.951 Å at 90.0°, 90.0° and 90.0°), with a face of 2.951 × 6.483 Å at 90.0°. Energies are on a 4×1 k-mesh that is shifted off Γ. Levels are on a 4×2 one with Γ, which can miss a band's edge, and so are HSE06's energies, as differences from r²SCAN+rVV10's. One-shot HSE06 is HSE06's energy and levels on r²SCAN+rVV10's orbitals, without self-consistency. There is no vibrational energy, substrate or electrode. The learned potential PET-MAD, with an electrostatic term of ours, relaxed 121 arrangements of a face on 1 cut between the layers of cations, with the inside held, and then 10 whole films. With its steps, r²SCAN+rVV10 relaxed 1 structure. No larger cell was searched, and no other phase unless the film fell into it. Every atom was free, with no symmetry. The other functionals' values are single points on that structure and on its crystal's. By our own marks, a film keeps its phase if at most a twentieth of its middle layers' bonds break, as few are new, and as vectors they lie within 0.35 Å of the crystal's on average. A bond that moves by over 1.2 Å counts as broken.", "known_errors": ["r²SCAN+rVV10's bare surface energies, as means over Wulff shapes, against 17 measured on oxides, nearly all by calorimetry on powders: 28% off on average (our mark is 25%), and 7 are too large in size; the changes between them are 79% off (mark 50%), and 37 of 49 go the right way. This missed our marks. The measurements disagree too: monoclinic ZrO2 has 3.45 J/m² by its heat of solution (Radha et al., 2009), and 1.93 by that of adsorbing water (Drazin and Castro, 2015).", "r²SCAN+rVV10's shifts of the outer atoms, against 18 from diffraction on TiO2, Al2O3, MgO and ZnO: 64% off on average (our mark is 40%), and 12 are too large in size; 16 of 18 have the right sign. This missed our marks.", "The crystals' ionisation energies in HSE06, one-shot or self-consistent, against 9 from photoemission on oxides and GaN: 7% off on average (our mark is 10%), and 3 are too large in size; the changes between them are 71% off (mark 50%), and 24 of 27 go the right way. This missed our marks.", "A search with twice the effort, from another seed, found a lower form, by over 0.02 J/m², in 0 of 40 bare films that keep their phase. The largest gain was 0.00 J/m², or 0% of their mean surface energy.", "The records give the forms so found, but a film with no such start may have missed as much.", "In PBEsol, Quantum ESPRESSO's energies for each area differ from VASP's by 1.1% on average, in 82 of our bare films.", "On average over the 83 of our bare TiO2 films that had both, one-shot HSE06 differs from self-consistent HSE06 by 1.2% in the energy for each area, -0.04 eV (-0.4%) in the ionisation energy and +0.40 eV (+10.1%) in the gap.", "All these functionals put the anatase, brookite and α-PbO₂-type crystals under rutile, but calorimetry has the first two 27 and 7 meV per cation over it (Ranade et al., 2002), so comparisons of TiO2's phases are biased against rutile."], "thickness_at_the_crystal's_density_nm": 1.94, "r²SCAN+rVV10_phase": "Of the 30 bonds that its middle has as cut, it has broken 0, and it has made 0 new. As vectors they lie 0.14 Å from the crystal's. The coordination there is 5.7. So it keeps its phase.", "energies": {"about": "The film's energy over that of its crystal, for the area of its two faces, so it's their mean.", "surface_energy_J_per_m2": {"r²SCAN+rVV10": 0.87, "r²SCAN": 0.629, "PBEsol": 0.553, "LDA": 0.807, "one-shot HSE06": 0.494, "HSE06": 0.511, "spread_as_percent_of_the_main_value": 43}, "the_compound's_usual_phase": "rutile (P4₂/mnm)", "the_film's_energy_over_that_phase's_crystal_meV_per_cation": {"r²SCAN+rVV10": 173.2, "r²SCAN": 125.1, "PBEsol": 110.0, "LDA": 160.5, "one-shot HSE06": 98.2, "HSE06": 101.6}}, "r²SCAN+rVV10_stress": {"about": "The film's stress beyond its crystal's, as the mean of its two faces. It's positive where a face would shrink, and x is along the cell's first axis.", "surface_stress_N_per_m": {"xx": 1.56, "yy": 2.42, "xy": 0.01}}, "levels_eV": {"the_top's_vacuum_over_the_bottom's": {"r²SCAN+rVV10": 0.0, "r²SCAN": 0.0, "PBEsol": 0.0, "LDA": 0.0, "HSE06": 0.0}, "about_the_edges": "Against the vacuum beside each face. The film's own edges are its last filled and first empty levels, wherever in the film they lie. The crystal's edges are those of the bulk, placed by the mean potential at the middle layers' cations, so they leave out surface states and confinement.", "the_film's_own_edges": {"r²SCAN+rVV10": {"top": {"ionisation_energy": 7.62, "electron_affinity": 5.25}, "bottom": {"ionisation_energy": 7.62, "electron_affinity": 5.25}, "gap": 2.37}, "one-shot HSE06": {"top": {"ionisation_energy": 8.32, "electron_affinity": 4.34}, "bottom": {"ionisation_energy": 8.32, "electron_affinity": 4.34}, "gap": 3.97}, "HSE06": {"top": {"ionisation_energy": 8.38, "electron_affinity": 4.83}, "bottom": {"ionisation_energy": 8.38, "electron_affinity": 4.83}, "gap": 3.55}}, "the_crystal's_edges": {"r²SCAN+rVV10": {"top": {"ionisation_energy": 7.46, "electron_affinity": 5.26}, "bottom": {"ionisation_energy": 7.46, "electron_affinity": 5.26}, "gap": 2.2}, "one-shot HSE06": {"top": {"ionisation_energy": 8.15, "electron_affinity": 4.34}, "bottom": {"ionisation_energy": 8.15, "electron_affinity": 4.34}, "gap": 3.81}, "HSE06": {"top": {"ionisation_energy": 8.21, "electron_affinity": 4.83}, "bottom": {"ionisation_energy": 8.21, "electron_affinity": 4.83}, "gap": 3.38}}}, "r²SCAN+rVV10_structure": {"about": "Coordinations are Hoppe's effective ones, with their weighted bond lengths. An anion's charge is Bader's, with its hydrogens'. A face's anions are those down to 1.2 Å under its outer layer of cations.", "space_group_within_0.05_A": "Pmma", "its_cut_leaves_two_like_faces": true, "the_crystal": {"coordination": 6.0, "bond_A": 1.954, "bader_charge_e": 2.37, "anions": ["4 O on 3 cations at 1.95 Å, -1.18 e"]}, "layers_of_cations_from_the_top": {"coordination": [5.0, 5.6, 5.7, 5.7, 5.6, 5.0], "bond_A": [1.916, 1.941, 1.947, 1.947, 1.941, 1.916], "bader_charge_e": [2.31, 2.35, 2.35, 2.35, 2.35, 2.31]}, "spacings_between_them_A": [3.251, 3.323, 3.233, 3.323, 3.251], "their_changes_from_the_crystal's_percent": [0.3, 2.5, -0.3, 2.5, 0.3], "each_face's_anions_and_any_foreign_ones_inside": {"top": ["1 O on 2 cations at 1.82 Å, -1.03 e", "2 O on 3 cations at 1.97 Å, -1.21 e"], "bottom": ["1 O on 2 cations at 1.82 Å, -1.03 e", "2 O on 3 cations at 1.97 Å, -1.21 e"]}, "cell_A": [[2.951, 0.0, 0.0], [0.0, 6.483, 0.0], [0.0, 0.0, 33.0]], "fractional_positions": {"O": "0.9966 0.0001 0.7873; 0.4965 0.3117 0.7515; 0.4964 0.6886 0.7515; 0.9964 0.0001 0.7101; 0.9963 0.4999 0.6869; 0.4963 0.8019 0.6494; 0.4962 0.1978 0.6493; 0.9963 0.4999 0.6095; 0.9963 0.0000 0.5888; 0.4958 0.6952 0.5494; 0.4960 0.3049 0.5494; 0.9958 0.0000 0.5116; 0.9957 0.5002 0.4884; 0.4956 0.1954 0.4506; 0.4958 0.8051 0.4506; 0.9960 0.5002 0.4112; 0.9960 0.0003 0.3905; 0.4960 0.3024 0.3506; 0.4958 0.6983 0.3506; 0.9960 0.0004 0.3131; 0.9959 0.5003 0.2899; 0.4960 0.8118 0.2485; 0.4959 0.1888 0.2485; 0.9961 0.5003 0.2127", "Ti": "0.4966 0.0002 0.7552; 0.9965 0.5002 0.7411; 0.9964 0.9993 0.6551; 0.4965 0.4991 0.6442; 0.4972 0.9998 0.5534; 0.9969 0.4999 0.5445; 0.9968 0.0002 0.4555; 0.4968 0.5002 0.4466; 0.4962 0.0006 0.3558; 0.9961 0.5005 0.3449; 0.9961 0.0003 0.2589; 0.4964 0.5003 0.2448"}}, "run_times": ["a crystal's r²SCAN+rVV10 relaxation in VASP, with steps from PET-MAD, 2 runs (6 atoms): 218 to 370 s each on 8 vCPUs (AMD EPYC, Intel Xeon).", "a search of the faces with the learned potential PET-MAD, 2 runs (36 atoms): 146 to 333 s each on 16 vCPUs (AMD EPYC).", "a film's r²SCAN+rVV10 relaxation in VASP, with steps from PET-MAD (36 atoms): 1,017 s on 16 vCPUs (AMD EPYC).", "a film's single points in VASP, in r²SCAN+rVV10, r²SCAN, PBEsol and the LDA, with Bader's charges by critic2 (36 atoms): 773 s on 16 vCPUs (AMD EPYC).", "a film's one-shot HSE06 single point in VASP, after one in r²SCAN+rVV10 (36 atoms): 679 s on 16 vCPUs (AMD EPYC).", "a film's HSE06 single point in VASP, after one in r²SCAN+rVV10 (36 atoms): 6,128 s on 32 vCPUs (AMD EPYC).", "a crystal's single points in VASP, in r²SCAN+rVV10, r²SCAN, PBEsol and the LDA, with Bader's charges by critic2, 2 runs (6 atoms): 115 to 170 s each on 8 vCPUs (AMD EPYC).", "a crystal's one-shot HSE06 single point in VASP, after one in r²SCAN+rVV10, 2 runs (6 atoms): 105 to 351 s each on 8 vCPUs (AMD EPYC).", "a crystal's HSE06 single point in VASP, after one in r²SCAN+rVV10 (6 atoms): 1,236 s on 16 vCPUs (AMD EPYC).", "a crystal's HSE06 single point in VASP, after one in r²SCAN+rVV10 (6 atoms): 2,179 s on 32 vCPUs (AMD EPYC).", "a crystal's r²SCAN+rVV10 relaxation in VASP, with steps from PET-MAD, 2 runs (12 to 24 atoms): 394 to 976 s each on 16 vCPUs (AMD EPYC, Intel Xeon)."]}